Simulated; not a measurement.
{"material": "amorphous Nb₀.₇Er₀.₃O₂.₂ on 4H-SiC", "family": "amorphous insulators on GaN and silicon carbide", "design": {"channel": "4H-SiC", "host": "Nb", "guest": "Er", "share": 0.3, "nitrogen": 0}, "what": "one cell of amorphous Nb₀.₇Er₀.₃O₂.₂", "formula": "Er9Nb21O66", "method": "Quenched from the melt with the learned potential PET-MAD, which also gave the vibrations, and relaxed with its cell in r²SCAN (our DFT code). The gap with vibrations is from one snapshot, so its difference from the gap at rest is noisy. A gap is at Γ. It passes over one filled level for every 20 anions, and up to as many empty ones that are spread over fewer than ten atoms. The number of empty levels that are passed over is 1 in r²SCAN, 1 in HSE06, and in dielectric-dependent PBE0 1 at rest and 3 in the snapshot. So those four gaps may not all end on the same level. With 1 empty level passed over in each, and the same filled ones, the gaps would be 3.68, 4.74, 5.71 and 5.49 eV. Our DFT code is version 0.2.0, and VASP is version 6.6.1, in our patched build r10. PET-MAD gives forces in two ways, as the gradient of its energy and by a quicker direct prediction, which needn't agree with it. This cell was quenched with the gradient, and the glasses in the method's own check against measurements with the direct forces. The optical permittivity is from r²SCAN in VASP.", "check_against_measurements": {"summary": "Barriers for holes were compared with 18 photoemission values from three groups, mostly of simple oxides on GaN. A change of insulator within one group's values was 0.63 eV off, against 1.03 eV for predicting no change, but among the metal oxides alone it was hardly better than predicting no change. Barriers for electrons failed the same check (1.6 eV off, no better than no change), and oxynitrides, the interface's own dipole and the other properties are unchecked.", "properties": {"barrier for holes": {"bar": "missed, with an error in a change of 0.63 eV, where 0.5 was allowed and predicting no change gives 1.03", "least_change_taken_as_resolved": "0.65 eV"}}, "failed": {"barrier for electrons": "an error in a change of 1.63 eV, against a bar of 0.50 and 1.60 for predicting no change"}}, "known_limit": "Against 12 measured cases on GaN and SiC, ten of this method's conduction edges were within about 0.8 eV, as often high as low. MgO's was about 3 eV too low, and that of an oxide of Al and Ti 1.5 eV too high. So a change in the barrier for electrons between insulators was no better than predicting none. Where our DFT code holds a lanthanide's 4f shell in the core, it uses pslibrary's PAW files with an added f projector. That projector was set by agreement with VASP, so a repeat in VASP isn't wholly independent.", "caveats": ["The learned potential treated Er as Y. DFT has Er with its 4f shell in the core, so the edges leave out any 4f levels.", "By our own rule, a cell is partly crystallised if its cations' strongest Bragg peak is over half a perfect crystal's. Glassy ones have 0.15 to 0.4 of it, and some lie between.", "The hybrid's gaps of these glasses can miss those of real films by about 2 eV either way. Silica's is 9.9 eV against a measured 8.9 (Afanas'ev and Stesmans, 2000), and MgO's barriers on GaN are 2.3 eV for holes and 0.1 for electrons, against a measured 1.2 and 2.8 (Supardan and colleagues, 2019)."], "quench_ps": 14.1, "partly_crystallised": false, "density_g_cm3": 4.88, "optical_permittivity_zz": 3.667, "gap_ev": {"r2scan": 3.68, "hse06": 4.738, "dielectric_dependent_pbe0": 5.714, "dielectric_dependent_pbe0_with_vibrations": 5.777}, "cations": {"Er": {"anions_around": 6.333, "median_bond_angstrom": 2.255}, "Nb": {"anions_around": 5.286, "median_bond_angstrom": 1.95}}, "largest_force_left_ev_angstrom": 0.044, "structure_from_learned_potential": {"lattice_angstrom": [[11.599, 0.0, 0.0], [0.0, 11.599, 0.0], [0.0, 0.0, 11.599]], "sites_fractional": [["Er", 0.0595, 0.2843, 0.9145], ["O", 0.8186, 0.1292, 0.371], ["O", 0.8348, 0.7747, 0.6423], ["O", 0.263, 0.5134, 0.6399], ["Nb", 0.4479, 0.207, 0.4235], ["Nb", 0.5015, 0.5929, 0.088], ["Nb", 0.1313, 0.013, 0.115], ["Nb", 0.0203, 0.3251, 0.577], ["O", 0.5161, 0.0534, 0.4453], ["O", 0.6393, 0.2477, 0.4433], ["O", 0.6453, 0.5568, 0.1269], ["Nb", 0.5316, 0.9184, 0.287], ["O", 0.8691, 0.3763, 0.5249], ["O", 0.0133, 0.3289, 0.7349], ["O", 0.2415, 0.2774, 0.8362], ["Nb", 0.6915, 0.0654, 0.4718], ["Nb", 0.2921, 0.5564, 0.2583], ["O", 0.0154, 0.1787, 0.5229], ["Er", 0.3265, 0.2805, 0.1829], ["O", 0.451, 0.9831, 0.923], ["O", 0.2256, 0.8959, 0.0661], ["O", 0.0534, 0.088, 0.9849], ["O", 0.4188, 0.1513, 0.6893], ["O", 0.7494, 0.9237, 0.4424], ["O", 0.4766, 0.5113, 0.9425], ["Er", 0.222, 0.676, 0.7553], ["O", 0.312, 0.7868, 0.8775], ["O", 0.9118, 0.5149, 0.2663], ["Nb", 0.7174, 0.2296, 0.9512], ["Er", 0.1404, 0.0655, 0.4446], ["Er", 0.8903, 0.9489, 0.3017], ["O", 0.5845, 0.7249, 0.5732], ["O", 0.7946, 0.3262, 0.2004], ["O", 0.0995, 0.4419, 0.4845], ["Er", 0.6073, 0.4433, 0.813], ["Er", 0.5739, 0.0385, 0.7799], ["O", 0.4359, 0.9242, 0.1645], ["Nb", 0.2629, 0.4443, 0.5034], ["O", 0.6492, 0.8627, 0.7922], ["O", 0.4778, 0.9345, 0.6608], ["Nb", 0.6814, 0.7445, 0.699], ["O", 0.6754, 0.6121, 0.784], ["O", 0.6189, 0.2333, 0.8294], ["O", 0.6468, 0.4092, 0.6342], ["O", 0.6594, 0.5115, 0.4111], ["O", 0.4224, 0.3886, 0.7794], ["Nb", 0.7083, 0.3884, 0.4952], ["O", 0.0659, 0.6805, 0.9024], ["O", 0.4843, 0.2639, 0.2846], ["O", 0.3299, 0.7383, 0.6186], ["O", 0.0843, 0.7741, 0.6687], ["O", 0.6423, 0.1949, 0.0887], ["Nb", 0.8889, 0.0259, 0.978], ["O", 0.4386, 0.8373, 0.4056], ["Nb", 0.9521, 0.7603, 0.9934], ["Nb", 0.9737, 0.7901, 0.5628], ["O", 0.2284, 0.131, 0.1321], ["O", 0.9622, 0.9052, 0.095], ["O", 0.618, 0.7907, 0.276], ["O", 0.1596, 0.6374, 0.3109], ["O", 0.9991, 0.9214, 0.4713], ["O", 0.2057, 0.2848, 0.5892], ["O", 0.9912, 0.4485, 0.9981], ["O", 0.1989, 0.3808, 0.0349], ["O", 0.2347, 0.6104, 0.1062], ["Nb", 0.9912, 0.642, 0.3023], ["O", 0.0762, 0.0113, 0.2706], ["Nb", 0.3325, 0.2763, 0.6991], ["Er", 0.8248, 0.497, 0.0961], ["Nb", 0.3837, 0.8646, 0.9939], ["O", 0.8243, 0.6784, 0.995], ["Nb", 0.7451, 0.1808, 0.2236], ["O", 0.0177, 0.6564, 0.1157], ["O", 0.6963, 0.0805, 0.6256], ["O", 0.8832, 0.1993, 0.9304], ["Nb", 0.3806, 0.8728, 0.5599], ["O", 0.4043, 0.3347, 0.5275], ["O", 0.9159, 0.894, 0.8876], ["Nb", 0.3452, 0.396, 0.9404], ["O", 0.9823, 0.6588, 0.4713], ["O", 0.4942, 0.742, 0.025], ["O", 0.7358, 0.0472, 0.9295], ["O", 0.2511, 0.4066, 0.3078], ["O", 0.6401, 0.0441, 0.2688], ["O", 0.8981, 0.7664, 0.2802], ["Er", 0.539, 0.6599, 0.4034], ["O", 0.2537, 0.9683, 0.5447], ["O", 0.3012, 0.1649, 0.3778], ["Nb", 0.1229, 0.5512, 0.0072], ["O", 0.7339, 0.3923, 0.9533], ["O", 0.2264, 0.5287, 0.88], ["O", 0.849, 0.0833, 0.1437], ["O", 0.3588, 0.5592, 0.4238], ["O", 0.4098, 0.2741, 0.0071], ["O", 0.3883, 0.4623, 0.1319], ["O", 0.4345, 0.645, 0.2364]]}, "structure_after_r2scan": {"lattice_angstrom": [[11.447, -0.126, 0.065], [-0.126, 11.439, 0.143], [0.065, 0.143, 11.731]], "sites_fractional": [["Er", 0.0616, 0.2831, 0.9161], ["O", 0.8176, 0.1383, 0.3673], ["O", 0.8292, 0.7608, 0.6339], ["O", 0.2681, 0.5127, 0.6429], ["Nb", 0.4459, 0.2114, 0.4236], ["Nb", 0.5086, 0.5916, 0.0906], ["Nb", 0.1337, 0.0092, 0.1157], ["Nb", 0.0203, 0.3148, 0.5817], ["O", 0.5098, 0.055, 0.4524], ["O", 0.6347, 0.2544, 0.4477], ["O", 0.6531, 0.5553, 0.1308], ["Nb", 0.5272, 0.9209, 0.2817], ["O", 0.8689, 0.3708, 0.5322], ["O", 0.0145, 0.3163, 0.7377], ["O", 0.2432, 0.2733, 0.8432], ["Nb", 0.688, 0.0713, 0.4716], ["Nb", 0.293, 0.5582, 0.2591], ["O", 0.0194, 0.1696, 0.5222], ["Er", 0.3219, 0.2815, 0.1907], ["O", 0.4528, 0.9844, 0.9181], ["O", 0.2239, 0.8911, 0.0603], ["O", 0.0554, 0.0933, 0.9929], ["O", 0.4221, 0.1553, 0.6996], ["O", 0.7497, 0.9292, 0.4458], ["O", 0.4813, 0.5086, 0.9488], ["Er", 0.225, 0.6739, 0.7557], ["O", 0.3172, 0.7806, 0.8754], ["O", 0.8972, 0.5098, 0.2694], ["Nb", 0.7192, 0.2362, 0.9566], ["Er", 0.1404, 0.0581, 0.4409], ["Er", 0.8886, 0.9457, 0.3078], ["O", 0.5699, 0.7518, 0.561], ["O", 0.8172, 0.3169, 0.1658], ["O", 0.1, 0.4396, 0.4923], ["Er", 0.608, 0.4475, 0.8161], ["Er", 0.5762, 0.0457, 0.7801], ["O", 0.4378, 0.9215, 0.1562], ["Nb", 0.2648, 0.4457, 0.5078], ["O", 0.6603, 0.8762, 0.7817], ["O", 0.4746, 0.9402, 0.6687], ["Nb", 0.67, 0.7571, 0.6869], ["O", 0.6487, 0.6232, 0.7709], ["O", 0.621, 0.2357, 0.8359], ["O", 0.6469, 0.4053, 0.6435], ["O", 0.6597, 0.5235, 0.4273], ["O", 0.4256, 0.3913, 0.7848], ["Nb", 0.7079, 0.3928, 0.5048], ["O", 0.0745, 0.6831, 0.9028], ["O", 0.4827, 0.273, 0.2858], ["O", 0.3284, 0.742, 0.6181], ["O", 0.0817, 0.7578, 0.6668], ["O", 0.6398, 0.1947, 0.0917], ["Nb", 0.887, 0.0251, 0.9791], ["O", 0.4309, 0.8399, 0.3968], ["Nb", 0.9537, 0.7614, 0.9847], ["Nb", 0.9737, 0.7775, 0.5598], ["O", 0.2392, 0.1228, 0.1365], ["O", 0.9604, 0.898, 0.0899], ["O", 0.6215, 0.7972, 0.277], ["O", 0.155, 0.6356, 0.3041], ["O", 0.9997, 0.9136, 0.469], ["O", 0.2068, 0.2826, 0.5964], ["O", 0.992, 0.443, 0.9925], ["O", 0.1978, 0.3757, 0.0405], ["O", 0.2338, 0.6083, 0.1053], ["Nb", 0.9845, 0.6367, 0.2994], ["O", 0.0736, 0.0064, 0.2696], ["Nb", 0.3334, 0.2784, 0.7054], ["Er", 0.8339, 0.5019, 0.0905], ["Nb", 0.385, 0.862, 0.9903], ["O", 0.824, 0.6762, 0.9777], ["Nb", 0.7525, 0.1793, 0.2175], ["O", 0.0043, 0.6432, 0.11], ["O", 0.695, 0.0882, 0.6227], ["O", 0.8843, 0.1999, 0.9313], ["Nb", 0.3901, 0.8762, 0.5584], ["O", 0.4054, 0.3365, 0.5279], ["O", 0.9197, 0.8998, 0.8834], ["Nb", 0.3463, 0.3924, 0.9451], ["O", 0.9796, 0.6498, 0.4663], ["O", 0.4993, 0.7413, 0.0238], ["O", 0.7328, 0.0463, 0.9374], ["O", 0.2496, 0.4074, 0.3136], ["O", 0.6335, 0.0548, 0.2751], ["O", 0.8967, 0.7657, 0.2794], ["Er", 0.5377, 0.666, 0.401], ["O", 0.2603, 0.9691, 0.5387], ["O", 0.2968, 0.1684, 0.3746], ["Nb", 0.1242, 0.5488, 0.0061], ["O", 0.735, 0.4013, 0.9507], ["O", 0.2267, 0.5236, 0.8792], ["O", 0.8457, 0.0683, 0.1467], ["O", 0.3587, 0.5652, 0.4232], ["O", 0.409, 0.2728, 0.0176], ["O", 0.3875, 0.4636, 0.1389], ["O", 0.4395, 0.6472, 0.2358]]}, "run_times": ["r²SCAN and HSE06 on the channel's crystal in our DFT code (8 atoms): 8 s on 16 vCPUs (Intel Xeon).", "melt and quench of the insulator on the channel with PET-MAD, 10 runs (276 atoms): 1,157 to 3,729 s each on 16 vCPUs (AMD EPYC).", "r²SCAN relaxation of the stack in our DFT code, 10 runs (372 atoms): 240 to 647 s each on 16 vCPUs (AMD EPYC, Intel Xeon).", "melt, quench and vibrations of the glass with PET-MAD, on its energy's gradient, 6 runs (96 atoms): 3,308 to 3,577 s each on 4 vCPUs (AMD EPYC).", "r²SCAN relaxation of the glass in our DFT code, 6 runs (96 atoms): 198 to 2,182 s each on 16 vCPUs (AMD EPYC, Intel Xeon).", "levels of the glass in our DFT code, once with HSE06 and twice with dielectric-dependent PBE0, 6 runs (96 atoms): 240 to 831 s each on 16 vCPUs (AMD EPYC, Intel Xeon)."]}